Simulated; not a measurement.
{"formula": "BaCu2GaSn", "space_group": "P4/nmm", "property": "Bader charges", "method": {"name": "r²SCAN, with Bader's analysis of the density", "program": "our DFT code", "known_error": "In our tests on over 100 crystals, our DFT code's and VASP's mean charges of an element differed by 0.01 e in the median, and by about 0.3 e at most, in perchlorates, where our DFT code's match a calculation with all the electrons."}, "notes": ["Sites are numbered by element in the order of the structure's list, and are given only where an element's atoms differ by 0.05 e or more.", "A Bader charge is not an oxidation state: in a salt it's usually smaller, and in an alloy it also counts how the atoms share the space.", "Our own script averages the atoms' charges, and gives any maximum of the density on a bond between two like atoms of a non-metal or metalloid to those atoms.", "Electrons between the atoms, as in an electride, count as an atom's unless the density has a maximum there.", "The values leave out spin–orbit coupling."], "structure": {"origin_choice": 2, "cell": {"a": 4.585, "c": 10.456}, "sites": [["Ba", "2c", 0.25, 0.25, 0.2367], ["Cu", "2a", 0.75, 0.25, 0], ["Cu", "2c", 0.25, 0.25, 0.6461], ["Ga", "2c", 0.25, 0.25, 0.8991], ["Sn", "2b", 0.75, 0.25, 0.5]], "relaxed_in": "r²SCAN", "starting_structure": "a calculated one from the Open Quantum Materials Database"}, "values": {"mean_charges_e": {"Ba": 1.23, "Cu": -0.39, "Ga": -0.22, "Sn": -0.23}, "charges_of_unlike_sites_e": {"Cu1": -0.36, "Cu2": -0.41}, "mean_basin_volumes_Å3": {"Ba": 25.7, "Cu": 18.5, "Ga": 20.9, "Sn": 26.3}}, "ground_state": {"method": "r²SCAN", "program": "our DFT code", "energy_above_hull_meV_per_atom": 134, "magnetic_order": "none"}, "run_times": {"this_property": ["Our DFT code, r²SCAN single point with Bader charges (10 atoms, 384 k-points): 53 s on 4 vCPUs (Intel Xeon)."]}}